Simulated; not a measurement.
{"formula": "Na3YbBr6", "space_group": "C2", "property": "orbital make-up of the electronic states", "method": {"name": "r²SCAN+rVV10, with Löwdin's projections of the states", "program": "our DFT code", "known_error": "In our tests on 61 crystals, our DFT code and VASP agreed within 0.05 eV on a centre and 1 point on a share nine times in ten, but another choice of orbitals often changes a share by 10 to 60% of itself, and typically moves a centre by 0.1 eV, or by 0.3 for an early metal's d and 0.7 for a metal's p."}, "notes": ["Our DFT code projects the states on free atoms' orbitals, made orthogonal by Löwdin's method, and our own script averages over energy, so counts and shares are approximate.", "A shell's centre is the mean energy of the middle 80% of its filled states, over all its element's atoms, and its marks are the means around their 10% and 90% points. Its count includes its share of the bonds, so a formally empty shell has one too.", "Energies are from the valence-band top, and states are counted down to −12 eV, or −17 for Yb 5d and Br 4p. A shell may have gaps between its marks, so its centre is a mean and needn't be a level. Weight in a distant band can pull a mark far out, and the centre too.", "The shares of the highest filled and the lowest empty state are means over any states that are degenerate with them. Those within 0.3 eV can differ, since a flatter band nearby can outweigh that state.", "The rest of the states lies in shells that aren't named, such as most elements' outer s, or in no orbital, as between the atoms. Most metals' empty p shells aren't projected on, so their neighbours' counts and shares take in part of that weight.", "The d shell of Yb is wide enough to take in part of the neighbours' states, so its weight in the filled states can be too high.", "These states are calculated without spin–orbit coupling, which would split Br 4p and Yb 4f, and could mix or swap the make-up of the band edges.", "The remaining notes are on the crystal's structure and ground state.", "r²SCAN binds trivalent Yb too weakly, by about 0.6 eV for each Yb atom beyond its usual error, and divalent YbCl₂ by 0.4, in our tests against measurement. It also puts Yb's filled 4f levels too high, which narrows the gap of a compound of divalent Yb or closes it.", "The ground state's two gaps alone don't show whether spin–orbit coupling has inverted the bands.", "Beside the open 4f shell of trivalent Ce, Eu or Yb, the gap in r²SCAN+rVV10 usually opens at the 4f levels, and was 4 to 8 times too narrow in our tests on five oxides.", "With spin–orbit coupling a gap in r²SCAN+rVV10 is usually too narrow, unless the bands are inverted, so it needn't be nearer the real one than the gap without.", "r²SCAN+rVV10 can choose the wrong magnetic order, or give one to a crystal that really has none."], "values": {"filled_shells": {"Yb 5d": {"electrons_per_atom": 1.9, "centre_eV": null, "lower_mark_eV": null, "upper_mark_eV": -1.1}, "Yb 4f": {"electrons_per_atom": 13.2, "centre_eV": -1.52, "lower_mark_eV": -2.2, "upper_mark_eV": -0.6}, "Br 4p": {"electrons_per_atom": 5.5, "centre_eV": -1.08, "lower_mark_eV": -2.1, "upper_mark_eV": -0.2}}, "shares_within_0.3_eV_of_the_valence_band_top_percent": {"Br 4p": 92, "Yb 4f": 7, "the rest": 1}, "shares_within_0.3_eV_of_the_conduction_band_bottom_percent": {"Yb 4f": 78, "Br 4p": 21, "the rest": 1}, "shares_of_the_highest_filled_state_percent": {"Br 4p": 87, "Yb 4f": 12, "the rest": 1}, "shares_of_the_lowest_empty_state_percent": {"Yb 4f": 82, "Br 4p": 17, "the rest": 1}}, "structure": {"cell": {"a": 7.249, "b": 12.427, "c": 7.015, "beta": 110.57}, "sites": [["Na", "2a", 0, 0, 0], ["Na", "2a", 0, 0.3315, 0], ["Na", "2b", 0, 0.493, 0.5], ["Yb", "2a", 0, 0.6687, 0], ["Br", "4c", 0.237, 0.509, 0.2407], ["Br", "4c", 0.2335, 0.6653, 0.7619], ["Br", "4c", 0.2417, 0.8265, 0.2406]], "relaxed_in": "r²SCAN+rVV10", "starting_structure": "a guess, made by putting other elements into another crystal's structure, and relaxing or resizing it with learned potentials"}, "ground_state": {"method": "r²SCAN+rVV10", "program": "our DFT code", "energy_above_hull_meV_per_atom": 7, "magnetic_order": "antiferromagnetic"}, "notes_on_the_results": {"notes": ["Part of Yb 5d lies far down, among the s bands, which pull its lower mark down to −13.2 eV, and can pull its centre too, which comes out at −4.12 eV, so neither is given as a value."]}, "run_times": {"this_property": ["Our DFT code, r²SCAN+rVV10 single point with density of states (20 atoms, 75 k-points, 405-point k-mesh for the density of states, spin-polarised): 10 min on 16 vCPUs (Intel Xeon)."]}}